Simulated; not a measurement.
{"series": "Rh(cyclo[CCHCHCHCH])(C2H4)2* → Rh(C2H4)2* + cyclo[CCHCHCHCH]*, on the clean faces of conductors", "what_changes": "the face", "about": "These values are gathered from the members' own records, and the series may have further members that aren't given here. A pair of members is compared in the methods that have both. The methods disagree on it if two put it in opposite orders, each by more than any stated margin, and it's otherwise too close to tell if one is within that margin. Signs are counted likewise. A percentage is null where the mean size is within the margin. Agreement between methods doesn't show that they're right.", "quantities": [{"quantity": "the reaction's energy, in eV", "methods_and_checks": ["Plane-wave PAW DFT. rev-vdW-DF2 made the structures and vibrations, from starts that learned potentials proposed, and r²SCAN+rVV10, optB88-vdW and RPBE are single points on those structures. optB88-vdW is close kin to rev-vdW-DF2, so their agreement shows little, and RPBE has no dispersion, so it binds large fragments too weakly. A star marks what is adsorbed. Each fragment is alone in its cell on a clean face, where a film that grows is crowded and rough. Energies are electronic, with no zero-point energy unless they say so. Against 9 binding energies of H, O and small molecules on Ru, Rh and Ir, derived from measurements, the mean absolute error was 0.33 eV (29% of the mean size) in rev-vdW-DF2, 0.49 (43%) in r²SCAN+rVV10, 0.33 (29%) in optB88-vdW and 0.29 (25%) in RPBE. In rev-vdW-DF2, all of them were too strong. RPBE's error is mostly that of NH₃ and two alkanes, which it binds too weakly or not at all. In rev-vdW-DF2, 7 differences between them of over 0.2 eV (0.61 on average) were 25% off, and 100% had the right sign. So rev-vdW-DF2 missed our pass mark (0.2 eV and 25%, with differences under 50% off and 85% right in sign). Trends between faces are barely tested. No measured case had a halogen, a precursor or a large ligand, or was on Mo or a compound. In all 26 whole reactions that were checked against tabulated enthalpies (of metal halides, carbonyls and RuO₄), all four methods put the way from the gaseous precursor to the film too far uphill, by a mean 1.6 to 1.9 eV a molecule (47% to 57% of the mean size). Their spread doesn't show this error, and how it's shared among the steps is unknown."], "members": [{"member": "MnP-type RhSi(011)", "note": "Rh(cyclo[CCHCHCHCH])(C2H4)2* has a ring that lies on the slab, and holds its Rh by only one carbon, so it's well on the way to splitting.", "rev-vdW-DF2": -0.36, "r²SCAN+rVV10": -0.46, "optB88-vdW": -0.42, "RPBE": -0.58}, {"member": "Rh(100)", "note": "Rh(cyclo[CCHCHCHCH])(C2H4)2* has a ring that lies on the slab, and holds its Rh by only one carbon, so it's well on the way to splitting.", "rev-vdW-DF2": 0.21, "r²SCAN+rVV10": 0.14, "optB88-vdW": 0.18, "RPBE": 0.04}, {"member": "Rh(111)", "note": "Rh(cyclo[CCHCHCHCH])(C2H4)2* has a ring that lies on the slab, and holds its Rh by only one carbon, so it's well on the way to splitting.", "rev-vdW-DF2": 0.53, "r²SCAN+rVV10": 0.51, "optB88-vdW": 0.51, "RPBE": 0.4}, {"member": "Rh(211)", "note": "Rh(cyclo[CCHCHCHCH])(C2H4)2* has a ring that lies on the slab, and holds its Rh by only one carbon, so it's well on the way to splitting. Rh(C2H4)2* has a pose 0.15 eV lower in rev-vdW-DF2 that counts as broken, though its Rh–C distance is only 2.75 Å, so its energy depends on where a bond is taken to end.", "rev-vdW-DF2": -0.1, "r²SCAN+rVV10": -0.22, "optB88-vdW": -0.1, "RPBE": -0.04}, {"member": "RhAl(110)", "note": "Rh(cyclo[CCHCHCHCH])(C2H4)2* has a ring that lies on the slab, and holds its Rh by only one carbon, so it's well on the way to splitting.", "rev-vdW-DF2": -0.02, "r²SCAN+rVV10": 0.09, "optB88-vdW": -0.1, "RPBE": -0.32}], "agreement": {"margin": 0.05, "all methods but RPBE": {"on_each_member's_sign": {"agree": 4, "disagree": 1}, "on_each_pair's_order": {"agree": 8, "disagree": 0, "too_close_to_tell": 2}}, "all methods": {"on_each_member's_sign": {"agree": 2, "disagree": 1, "too_close_to_tell": 2}, "on_each_pair's_order": {"agree": 8, "disagree": 1, "too_close_to_tell": 1}}, "r²SCAN+rVV10 against rev-vdW-DF2": {"on_each_member's_sign": {"agree": 4, "disagree": 0, "too_close_to_tell": 1}, "on_each_pair's_order": {"agree": 9, "disagree": 0, "too_close_to_tell": 1}, "mean_difference": -0.04, "mean_absolute_difference_as_percent_of_the_mean_size": 34.4, "mean_absolute_difference_in_changes_between_members_as_percent_of_their_mean_size": 25.8}, "optB88-vdW against rev-vdW-DF2": {"on_each_member's_sign": {"agree": 4, "disagree": 0, "too_close_to_tell": 1}, "on_each_pair's_order": {"agree": 9, "disagree": 0, "too_close_to_tell": 1}, "mean_difference": -0.038, "mean_absolute_difference_as_percent_of_the_mean_size": 15.6, "mean_absolute_difference_in_changes_between_members_as_percent_of_their_mean_size": 9.6}, "RPBE against rev-vdW-DF2": {"on_each_member's_sign": {"agree": 2, "disagree": 0, "too_close_to_tell": 3}, "on_each_pair's_order": {"agree": 9, "disagree": 1}, "mean_difference": -0.152, "mean_absolute_difference_as_percent_of_the_mean_size": 72.1, "mean_absolute_difference_in_changes_between_members_as_percent_of_their_mean_size": 38.8}}}, {"quantity": "the barrier, as the rise from the reactants to the highest of them, the top and the products, in eV", "methods_and_checks": ["Plane-wave PAW DFT. rev-vdW-DF2 made the structures and vibrations, from starts that learned potentials proposed, and r²SCAN+rVV10, optB88-vdW and RPBE are single points on those structures. optB88-vdW is close kin to rev-vdW-DF2, so their agreement shows little, and RPBE has no dispersion, so it binds large fragments too weakly. A star marks what is adsorbed. Each fragment is alone in its cell on a clean face, where a film that grows is crowded and rough. Energies are electronic, with no zero-point energy unless they say so. Against 15 barriers of small molecules on Ru, Rh, Ir and NiAl, derived from measurements (three are those of functionals that match molecular beams, one of them RPBE), the mean absolute error was 0.41 eV (46% of the mean size) in rev-vdW-DF2, 0.50 (55%) in r²SCAN+rVV10, 0.35 (39%) in optB88-vdW and 0.16 (18%) in RPBE. On average rev-vdW-DF2 put the 7 from the gas 0.56 eV (77%) too low, the 5 splittings on the surface 0.29 eV (31%) too low and the 3 recombinations 0.28 eV (22%) too high. In rev-vdW-DF2, 29 differences between them of over 0.2 eV (0.87 on average) were 58% off, and 86% had the right sign. So rev-vdW-DF2 missed our pass mark (0.2 eV and 25%, with differences under 50% off and 85% right in sign). RPBE met it. Trends between faces are barely tested. No measured case had a halogen, a precursor or a large ligand, or was on Mo or a silicide. In all 26 whole reactions that were checked against tabulated enthalpies (of metal halides, carbonyls and RuO₄), all four methods put the way from the gaseous precursor to the film too far uphill, by a mean 1.6 to 1.9 eV a molecule (47% to 57% of the mean size). Their spread doesn't show this error, and how it's shared among the steps is unknown."], "members": [{"member": "MnP-type RhSi(011)", "note": "Rh(cyclo[CCHCHCHCH])(C2H4)2* has a ring that lies on the slab, and holds its Rh by only one carbon, so it's well on the way to splitting. On a rigid slab the saddle has no imaginary mode, so its lowest one is left out of the rates. ", "rev-vdW-DF2": 1.01, "r²SCAN+rVV10": 0.99, "optB88-vdW": 0.86, "RPBE": 0.93}, {"member": "Rh(100)", "note": "Rh(cyclo[CCHCHCHCH])(C2H4)2* has a ring that lies on the slab, and holds its Rh by only one carbon, so it's well on the way to splitting. On a rigid slab the saddle has no imaginary mode, so its lowest one is left out of the rates.", "rev-vdW-DF2": 0.56, "r²SCAN+rVV10": 0.55, "optB88-vdW": 0.53, "RPBE": 0.47}, {"member": "Rh(111)", "note": "Rh(cyclo[CCHCHCHCH])(C2H4)2* has a ring that lies on the slab, and holds its Rh by only one carbon, so it's well on the way to splitting. On a rigid slab the saddle has no imaginary mode, so its lowest one is left out of the rates.", "rev-vdW-DF2": 0.53, "r²SCAN+rVV10": 0.61, "optB88-vdW": 0.51, "RPBE": 0.4}, {"member": "Rh(211)", "note": "On the lowest proposed path DFT found no saddle, and its products relaxed straight back to the reactants. The path may rise further, so the barrier is a lower bound for it. Rh(cyclo[CCHCHCHCH])(C2H4)2* has a ring that lies on the slab, and holds its Rh by only one carbon, so it's well on the way to splitting. Rh(C2H4)2* has a pose 0.15 eV lower in rev-vdW-DF2 that counts as broken, though its Rh–C distance is only 2.75 Å, so its energy depends on where a bond is taken to end.", "rev-vdW-DF2": 0.81, "r²SCAN+rVV10": 0.87, "optB88-vdW": 0.72, "RPBE": 0.58}, {"member": "RhAl(110)", "note": "Rh(cyclo[CCHCHCHCH])(C2H4)2* has a ring that lies on the slab, and holds its Rh by only one carbon, so it's well on the way to splitting.", "rev-vdW-DF2": 0.43, "r²SCAN+rVV10": 0.61, "optB88-vdW": 0.38, "RPBE": 0.19}], "agreement": {"margin": 0.05, "all methods but RPBE": {"on_each_member's_sign": {"agree": 5, "disagree": 0}, "on_each_pair's_order": {"agree": 7, "disagree": 1, "too_close_to_tell": 2}}, "all methods": {"on_each_member's_sign": {"agree": 5, "disagree": 0}, "on_each_pair's_order": {"agree": 7, "disagree": 2, "too_close_to_tell": 1}}, "r²SCAN+rVV10 against rev-vdW-DF2": {"on_each_member's_sign": {"agree": 5, "disagree": 0}, "on_each_pair's_order": {"agree": 7, "disagree": 1, "too_close_to_tell": 2}, "mean_difference": 0.058, "mean_absolute_difference_as_percent_of_the_mean_size": 10.5, "mean_absolute_difference_in_changes_between_members_as_percent_of_their_mean_size": 34.0}, "optB88-vdW against rev-vdW-DF2": {"on_each_member's_sign": {"agree": 5, "disagree": 0}, "on_each_pair's_order": {"agree": 9, "disagree": 0, "too_close_to_tell": 1}, "mean_difference": -0.068, "mean_absolute_difference_as_percent_of_the_mean_size": 10.2, "mean_absolute_difference_in_changes_between_members_as_percent_of_their_mean_size": 22.2}, "RPBE against rev-vdW-DF2": {"on_each_member's_sign": {"agree": 5, "disagree": 0}, "on_each_pair's_order": {"agree": 9, "disagree": 0, "too_close_to_tell": 1}, "mean_difference": -0.154, "mean_absolute_difference_as_percent_of_the_mean_size": 23.1, "mean_absolute_difference_in_changes_between_members_as_percent_of_their_mean_size": 31.9}}}]}